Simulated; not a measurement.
{"formula": "K2Pu3O6", "space_group": "C2/m", "property": "magnetic ordering temperature, exchange couplings and magnons", "method": {"name": "r²SCAN+U (U = 1 eV on Pu) fit to collinear orders' energies, with a classical Monte Carlo", "program": "The DFT code and UppASD 6.0.2", "known_error": "Our tests had too few crystals with such spins to give its error."}, "notes": ["These values belong to the calculated collinear order, which may well not be the real one, and another order would have others.", "The couplings are from the energies of collinear orders, with the relaxed crystal held. 25 runs were made, in cells of up to 22 atoms. The k-meshes have 48 to 100 points.", "The Curie–Weiss temperature is much rougher than an ordering temperature, and can have the wrong sign where couplings compete.", "With a U the couplings and magnons may still be too strong. Classical spins order too low, which can hide that in the temperature.", "An element's sites are numbered as they come in the structure.", "The remaining notes are on the crystal's structure and ground state.", "The ground state's two gaps alone don't show whether spin–orbit coupling has inverted the bands.", "With spin–orbit coupling a gap in r²SCAN+U is usually too narrow, unless the bands are inverted, so it needn't be nearer the real one than the gap without.", "r²SCAN+U can choose the wrong magnetic order, or give one to a crystal that really has none."], "caution": "Some of these results are doubtful; see the notes after them.", "values": {"curie_temperature_K": null}, "structure": {"cell": {"a": 6.229, "b": 10.644, "c": 6.601, "beta": 108.19}, "sites": [["K", "4g", 0, 0.1685, 0], ["Pu", "2c", 0, 0, 0.5], ["Pu", "4h", 0, 0.3351, 0.5], ["O", "4i", 0.2485, 0, 0.322], ["O", "8j", 0.2149, 0.1683, 0.6752]], "relaxed_in": "r²SCAN+U (U = 1 eV on Pu)", "starting_structure": "a calculated one from the Alexandria database"}, "ground_state": {"method": "r²SCAN+U", "program": "dft", "energy_above_hull_meV_per_atom": 52, "magnetic_order": "ferromagnetic", "kind_of_order_is_decided_in_this_method": false}, "notes_on_the_results": {"notes": ["Because of the f moments of Pu, none of the figures below is given as a value.", "They are fitted to E = −Σ J e·e over pairs of unit vectors, so a positive J favours parallel spins. There are 15 couplings, out to 7.5 Å, which take in those of longer bonds. Of the couplings, 7 are too small to tell from none, and taken as none. The fit has no separate term for 2 bonds within that reach, the shortest at 7.15 Å, so their couplings are either missing or taken in by others. The fit misses the energies by 0.49 meV per spin, where those energies span 41 meV per spin. So large a misfit could hide weak couplings that matter, so the results are rough. The spins are Pu1 4.0 and Pu2 5.0 μB, by the orders' net moments. Spin–orbit coupling is left out, and the functional describes the f moments of Pu badly, so what follows may be far from the truth.", "The chief couplings in meV, each with the first atom's number of such neighbours: Pu2–Pu2 −6.0 (1 at 3.51 Å), +3.4 (2 at 3.60 Å), −2.6 (2 at 6.23 Å), +5.5 (1 at 7.13 Å); Pu1–Pu2 +11.5 (4 at 3.57 Å), +6.5 (2 at 3.57 Å), +1.2 (2 at 7.08 Å); Pu1–Pu1 −1.5 (4 at 6.17 Å).", "All of one atom's couplings add up to: Pu1 +55.4, Pu2 +31.7 meV.", "In the model this order is stable against every small turn, so no spiral, canting or other order lies lower.", "In a classical Monte Carlo (UppASD) it orders at 68 K, against 159 K in mean field. In one direction its order has next to no stiffness, since its layers or chains are hardly coupled or since couplings cancel, and a lone layer or chain of such spins never quite orders. So the Monte Carlo's figure is only an estimate: the temperature at which the order spreads across the finite sample that was simulated, or across one of its layers. Whether and where the real crystal orders would depend on its anisotropy and on quantum fluctuations, which are left out. The Curie–Weiss temperature is +141 K for these classical spins.", "Magnons, by UppASD's linear spin-wave theory without anisotropy: their band is 43 meV wide, and some spins twist almost freely, at least in one direction, so no stiffness is given for the long waves.", "With the same couplings, quantum spins that all had one S would have mean-field and Curie–Weiss temperatures (S + 1)/S times as large as these classical ones. But the model's moments differ in size, and if the real spins do too, no such factor holds.", "The remaining notes are on the crystal's structure and ground state.", "The ground state's moments on plutonium are the spins alone, without the orbital moments that spin–orbit coupling brings. The real moments on plutonium, and their order, may be quite different, or they may vanish.", "The magnetic order is undecided, since the lowest states are too close to rank with confidence."]}, "run_times": {"this_property": ["r²SCAN+U single point, 3 runs (11 atoms, 100 k-points, spin-polarised): 34 to 66 s each on 4 vCPUs (AMD EPYC), summing to 2.3 min.", "r²SCAN+U single point, 22 runs (22 atoms, spin-polarised): from 57 s (50 k-points) to 9.3 min (48 k-points) on 16 vCPUs, summing to 65 min.", "UppASD, classical Heisenberg Monte Carlo temperature scan with the model's ground state and spin waves (3 spins and 16 couplings per cell, supercells of some thousands of spins): 27 s on 16 vCPUs (AMD EPYC).", "Together these used 17 vCPU-hours."]}}